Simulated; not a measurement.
{"formula": "Ca2IrInC", "space_group": "P4/mmm", "property": "Bader charges", "method": {"name": "r²SCAN, with Bader's analysis of the density", "program": "our DFT code", "known_error": "In our tests on over 100 crystals, our DFT code's and VASP's mean charges of an element differed by 0.01 e in the median, and by about 0.3 e at most, in perchlorates, where our DFT code's match a calculation with all the electrons."}, "notes": ["A Bader charge is not an oxidation state: in a salt it's usually smaller, and in an alloy it also counts how the atoms share the space.", "Our own script averages the atoms' charges, and gives any maximum of the density on a bond between two like atoms of a non-metal or metalloid to those atoms.", "Electrons between the atoms, as in an electride, count as an atom's unless the density has a maximum there.", "The values leave out spin–orbit coupling."], "values": {"mean_charges_e": {"Ca": 1.38, "Ir": -0.76, "In": -0.75, "C": -1.24}, "mean_basin_volumes_Å3": {"Ca": 13.4, "Ir": 28.5, "In": 33.6, "C": 13.3}}, "structure": {"cell": {"a": 5.136, "c": 3.871}, "sites": [["Ca", "2e", 0, 0.5, 0.5], ["Ir", "1a", 0, 0, 0], ["In", "1c", 0.5, 0.5, 0], ["C", "1b", 0, 0, 0.5]], "relaxed_in": "r²SCAN", "starting_structure": "a calculated one from the Alexandria database"}, "ground_state": {"method": "r²SCAN", "program": "our DFT code", "energy_above_hull_meV_per_atom": 47, "magnetic_order": "none"}, "run_times": {"this_property": ["Our DFT code, r²SCAN single point with Bader charges (5 atoms, 882 k-points): 15 s on 4 vCPUs (AMD EPYC)."]}}